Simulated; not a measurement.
{"material": "amorphous SiO₂/largely crystalline HfO₂ with an oxide layer of 50% B and 50% P", "family": "dipole layers between amorphous silica and largely crystalline hafnia", "design": {"dopant": "P", "codopant": "B", "share": 50}, "added_cations_1e14_per_cm2": {"B": 3.63, "P": 3.63}, "method": "Learned potentials made this structure. NEP89 quenched the two films, and PET-MAD relaxed them, and then, with every mass set to 25 u, melted the middle of the stack at 5000 K, held it at 3200 K for 4.5 ps, cooled it to 1400 K in 9 ps and then to 100 K, and relaxed it. r²SCAN at 500 eV (PAW, Γ point, dipole correction) then relaxed it for up to 12 steps, towards 0.12 eV/Å. Atoms tagged 0 stayed where the potentials put them, and those tagged 2 moved as one body. The undoped stacks' and crystalline oxides' values were calculated beforehand in the DFT code, with the same PAW files. A threshold shift is the vacuum step of a blank, which is the same stack with a layer of HfO₂, less this stack's. In trials with P alone, no chain of bonds joined the silica to the hafnia in 3 of 16 cells. The shift of such a cell is that of two separate faces with the oxide between them, and not of a bonded gate stack.", "check_against_measurements": "This method missed its check: for six elements, differences between mean shifts were 0.32 V off, where 0.25 was allowed and predicting no change gives 0.44. That supports a large change's direction, and not its size. The other quantities are unchecked. No measured shift was compared for B. No measured shift was compared for P.", "limits": "There is no silicon channel, gate metal or fixed charge, and the layer was put at the interface by hand. The potentials have no explicit long-range electrostatics. PET-MAD's energies favour large dipoles more than r²SCAN's do, so it probably exaggerates differences between layers. The slab's free faces can set its gap. The melt's height is fixed by an assumed volume for each oxide, which the added thickness mostly repeats.", "note": "This is one small glass. Its step scatters from glass to glass by 0.6 to 1.2 V, depending on the layer, so only the mean of many is a prediction. A state's shares are as the DFT code divides it among the atoms, and another division would give other shares.", "zero_of_the_shifts": "The blank only adds HfO₂ to HfO₂, which should shift nothing, yet its vacuum step lies 0.26 ± 0.05 V from that of the stack with no layer, for an unknown cause. So the zero of these shifts is unsure by about that much, and those from the blank were mostly more negative than the measured ones.", "threshold_shift_of_all_cells_V": {"mean": -0.343, "standard_error": 0.113, "cells": 126, "mean_from_the_stack_with_no_layer": -0.078}, "r2SCAN": {"vacuum_step_hafnia_less_silica_eV": -1.29, "slab_gap_eV": 4.103, "highest_filled_state_shares": {"O": 0.93, "Si": 0.0, "Hf": 0.04, "B": 0.03, "P": 0.0}, "lowest_empty_state_shares": {"O": 0.39, "Si": 0.0, "Hf": 0.61, "B": 0.0, "P": 0.0}, "threshold_shift_V": 0.324, "largest_force_left_eV_per_angstrom": 0.113, "dopants": {"B": {"effective_coordination_number": 3.36, "oxygen_bond_angstrom": 1.41, "share_of_its_oxygens_on_Si": 0.21, "share_of_its_oxygens_on_Hf": 0.5}, "P": {"effective_coordination_number": 3.93, "oxygen_bond_angstrom": 1.534, "share_of_its_oxygens_on_Si": 0.2, "share_of_its_oxygens_on_Hf": 0.4}}, "Si_O_Si_bridges": 44, "oxygens_on_one_Si": 8, "O_O_bonds": 0}, "HSE06_on_that_structure": {"vacuum_step_hafnia_less_silica_eV": -1.388, "slab_gap_eV": 5.199}, "structure_from_the_learned_potentials": {"cell_angstrom": [10.5, 10.5, 30.0], "elements": "O Si Si Si O O O Si O O O O O O O Si O O Si Si O O Si O O Si O O Si O Si O Si O Si O O O Si O O O O O Si Si O O O Si O O O O Si O O Si O O O O O Si O Si O Si Si Si O O O O Hf O O O Hf Hf O Hf O Hf Hf O O Hf O O O O Hf O O O O Hf Hf O O O Hf O O Hf O O O O Hf O Hf Hf O O Hf Hf Hf O O O O O O O O O Hf O O Hf Hf Hf Hf O O O O Hf O O O O O O B O O O O O P B O B B O O P O O O O O O P P", "tags": "000101011001010100111011011100010111100000010000100101010111101011000101121212111112222212121112122222221121222112121211212212111121221211222111111111111111111111111111", "positions_angstrom": [[7.743, 0.365, 5.832], [9.655, 6.299, 8.451], [7.18, 1.645, 6.707], [8.462, 6.486, 11.388], [1.966, 5.513, 6.034], [2.348, 3.416, 9.918], [10.245, 7.582, 7.666], [2.477, 9.853, 10.597], [2.843, 0.942, 10.658], [6.762, 8.245, 5.638], [7.498, 1.3, 8.285], [0.414, 1.841, 11.24], [8.402, 5.485, 7.8], [6.276, 9.749, 12.544], [0.429, 5.288, 8.373], [0.061, 0.447, 12.078], [3.124, 0.401, 7.059], [3.268, 7.054, 7.797], [4.506, 10.285, 15.166], [3.16, 4.604, 12.97], [6.986, 5.748, 11.316], [9.973, 4.476, 6.081], [5.401, 6.145, 11.418], [5.272, 7.393, 12.409], [5.882, 6.712, 7.625], [0.194, 4.982, 13.174], [8.192, 7.978, 11.962], [7.324, 9.923, 10.295], [1.796, 0.036, 7.929], [5.55, 1.588, 6.508], [4.544, 6.226, 8.383], [1.03, 9.812, 11.396], [3.195, 3.532, 8.475], [9.175, 6.644, 9.946], [0.23, 2.198, 14.544], [0.309, 0.86, 13.641], [10.347, 3.48, 13.635], [1.057, 1.199, 8.823], [6.973, 10.341, 8.834], [4.412, 6.795, 5.498], [4.245, 4.676, 8.001], [9.366, 8.758, 5.646], [4.045, 2.17, 8.584], [4.41, 5.025, 12.061], [7.913, 9.271, 6.227], [8.308, 4.665, 6.403], [7.144, 5.593, 5.6], [2.264, 9.379, 8.974], [3.382, 3.017, 13.228], [2.872, 6.86, 6.219], [5.365, 10.351, 8.476], [4.778, 6.437, 9.956], [7.734, 9.245, 7.876], [3.723, 9.159, 11.379], [6.051, 6.814, 6.013], [3.265, 5.272, 14.501], [7.751, 3.126, 6.377], [7.722, 9.521, 11.797], [4.338, 1.181, 14.332], [4.163, 9.174, 14.027], [0.806, 7.978, 13.332], [1.903, 3.441, 7.463], [9.485, 5.605, 12.306], [0.908, 4.65, 6.94], [1.674, 4.967, 12.454], [4.837, 8.935, 12.568], [0.64, 10.018, 6.958], [0.274, 8.526, 6.466], [4.538, 0.976, 7.626], [1.65, 1.944, 10.168], [1.712, 7.989, 5.828], [8.999, 10.472, 12.11], [8.033, 7.504, 17.133], [2.23, 5.791, 22.68], [7.648, 0.611, 19.242], [10.203, 2.296, 22.474], [9.18, 0.749, 20.519], [2.231, 9.292, 22.683], [7.415, 4.314, 19.073], [4.72, 6.011, 20.463], [3.936, 0.683, 20.571], [10.09, 5.712, 20.306], [4.749, 5.513, 16.463], [3.696, 9.29, 24.081], [6.361, 0.547, 22.979], [7.476, 2.299, 22.681], [4.948, 5.797, 22.496], [6.361, 7.545, 22.979], [1.135, 2.741, 18.561], [4.991, 0.544, 24.453], [6.26, 0.492, 20.783], [7.807, 4.047, 24.497], [10.225, 9.364, 20.308], [1.607, 2.353, 15.338], [3.608, 4.213, 20.555], [7.473, 9.297, 22.684], [1.092, 0.444, 17.338], [3.696, 2.29, 24.081], [8.953, 2.296, 24.061], [10.246, 7.546, 24.428], [7.805, 0.548, 24.496], [10.202, 5.795, 22.474], [3.695, 5.791, 24.078], [4.948, 9.296, 22.498], [0.387, 7.566, 20.87], [1.776, 9.169, 17.168], [2.548, 7.54, 24.497], [3.724, 2.616, 18.509], [2.548, 4.041, 24.496], [4.992, 7.542, 24.454], [1.117, 0.541, 22.962], [8.348, 9.075, 19.668], [2.279, 4.453, 18.991], [1.116, 4.04, 22.959], [3.384, 10.367, 16.384], [2.548, 0.54, 24.502], [10.473, 2.298, 20.202], [8.953, 5.794, 24.061], [4.797, 2.611, 20.242], [0.981, 4.044, 20.824], [10.247, 4.042, 24.43], [0.789, 5.71, 18.801], [10.244, 0.545, 24.429], [4.992, 4.044, 24.455], [6.237, 7.325, 20.772], [4.949, 2.297, 22.498], [4.891, 9.291, 19.688], [10.201, 8.736, 17.465], [3.017, 9.216, 20.608], [3.333, 7.373, 20.963], [2.231, 2.289, 22.683], [2.351, 1.898, 17.128], [1.116, 7.542, 22.959], [8.952, 9.295, 24.061], [6.816, 7.817, 18.822], [7.475, 5.796, 22.682], [9.07, 3.737, 20.08], [6.159, 4.202, 20.795], [7.806, 7.545, 24.496], [6.361, 4.046, 22.98], [10.202, 9.295, 22.474], [1.767, 8.955, 19.117], [1.14, 0.368, 20.824], [8.339, 6.145, 19.449], [6.003, 10.071, 15.629], [4.262, 3.213, 15.484], [5.082, 10.434, 20.345], [1.55, 7.704, 15.77], [7.294, 1.362, 16.542], [6.53, 2.38, 19.095], [8.137, 3.658, 17.178], [9.508, 2.129, 15.667], [9.022, 8.458, 16.526], [3.964, 2.45, 14.309], [0.371, 5.825, 14.583], [7.056, 10.332, 16.504], [4.8, 6.281, 17.771], [9.604, 7.83, 15.205], [8.354, 9.755, 16.027], [3.675, 4.641, 15.858], [3.64, 5.967, 18.596], [9.148, 1.606, 18.14], [5.954, 5.699, 18.603], [6.82, 9.895, 17.871], [5.127, 7.626, 17.669], [2.522, 4.333, 16.799], [8.531, 2.223, 16.848], [0.551, 7.39, 14.642]]}, "structure_after_r2SCAN": {"cell_angstrom": [10.5, 10.5, 30.0], "elements": "O Si Si Si O O O Si O O O O O O O Si O O Si Si O O Si O O Si O O Si O Si O Si O Si O O O Si O O O O O Si Si O O O Si O O O O Si O O Si O O O O O Si O Si O Si Si Si O O O O Hf O O O Hf Hf O Hf O Hf Hf O O Hf O O O O Hf O O O O Hf Hf O O O Hf O O Hf O O O O Hf O Hf Hf O O Hf Hf Hf O O O O O O O O O Hf O O Hf Hf Hf Hf O O O O Hf O O O O O O B O O O O O P B O B B O O P O O O O O O P P", "tags": "000101011001010100111011011100010111100000010000100101010111101011000101121212111112222212121112122222221121222112121211212212111121221211222111111111111111111111111111", "positions_angstrom": [[7.743, 0.365, 5.832], [9.655, 6.299, 8.451], [7.18, 1.645, 6.707], [8.492, 6.498, 11.378], [1.966, 5.513, 6.034], [2.351, 3.409, 9.916], [10.245, 7.582, 7.666], [2.468, 9.842, 10.591], [2.828, 0.934, 10.664], [6.762, 8.245, 5.638], [7.498, 1.3, 8.285], [0.391, 1.838, 11.208], [8.402, 5.485, 7.8], [6.269, 9.714, 12.521], [0.429, 5.288, 8.373], [0.053, 0.442, 12.039], [3.124, 0.401, 7.059], [3.268, 7.054, 7.797], [4.561, 10.284, 15.079], [3.206, 4.57, 12.872], [7.019, 5.763, 11.29], [9.973, 4.476, 6.081], [5.433, 6.132, 11.388], [5.254, 7.356, 12.398], [5.882, 6.712, 7.625], [0.26, 4.984, 13.1], [8.223, 7.985, 11.96], [7.322, 9.908, 10.288], [1.796, 0.036, 7.929], [5.55, 1.588, 6.508], [4.544, 6.226, 8.383], [1.007, 9.803, 11.357], [3.195, 3.532, 8.475], [9.19, 6.669, 9.935], [0.312, 2.196, 14.456], [0.367, 0.834, 13.592], [10.433, 3.472, 13.541], [1.057, 1.199, 8.823], [6.973, 10.341, 8.834], [4.412, 6.795, 5.498], [4.245, 4.676, 8.001], [9.366, 8.758, 5.646], [4.045, 2.17, 8.584], [4.474, 4.962, 11.978], [7.913, 9.271, 6.227], [8.308, 4.665, 6.403], [7.144, 5.593, 5.6], [2.264, 9.379, 8.974], [3.409, 2.982, 13.127], [2.872, 6.86, 6.219], [5.365, 10.351, 8.476], [4.799, 6.462, 9.942], [7.734, 9.245, 7.876], [3.721, 9.143, 11.355], [6.051, 6.814, 6.013], [3.336, 5.244, 14.399], [7.751, 3.126, 6.377], [7.724, 9.517, 11.791], [4.411, 1.156, 14.209], [4.163, 9.148, 13.992], [0.93, 7.858, 13.139], [1.903, 3.441, 7.463], [9.519, 5.597, 12.268], [0.908, 4.65, 6.94], [1.729, 4.963, 12.359], [4.832, 8.902, 12.537], [0.64, 10.018, 6.958], [0.274, 8.526, 6.466], [4.538, 0.976, 7.626], [1.646, 1.941, 10.164], [1.712, 7.989, 5.828], [8.984, 10.491, 12.105], [8.154, 7.492, 16.944], [2.378, 5.784, 22.547], [7.78, 0.598, 19.11], [10.351, 2.289, 22.341], [9.319, 0.746, 20.372], [2.379, 9.284, 22.55], [7.555, 4.296, 18.948], [4.874, 5.983, 20.329], [4.085, 0.662, 20.461], [10.223, 5.713, 20.17], [4.867, 5.48, 16.326], [3.845, 9.283, 23.948], [6.509, 0.54, 22.846], [7.624, 2.291, 22.548], [5.096, 5.789, 22.364], [6.509, 7.538, 22.846], [1.26, 2.744, 18.446], [5.14, 0.537, 24.32], [6.409, 0.468, 20.666], [7.955, 4.04, 24.364], [10.363, 9.368, 20.186], [1.691, 2.345, 15.242], [3.746, 4.192, 20.447], [7.622, 9.29, 22.551], [1.17, 0.465, 17.264], [3.844, 2.283, 23.948], [9.101, 2.288, 23.928], [10.394, 7.538, 24.295], [7.953, 0.541, 24.363], [10.35, 5.787, 22.341], [3.843, 5.783, 23.946], [5.096, 9.289, 22.364], [0.523, 7.567, 20.733], [1.827, 9.193, 17.041], [2.696, 7.533, 24.364], [3.851, 2.574, 18.401], [2.697, 4.033, 24.364], [5.14, 7.535, 24.321], [1.265, 0.533, 22.829], [8.495, 9.064, 19.532], [2.405, 4.445, 18.883], [1.264, 4.033, 22.826], [3.453, 10.402, 16.299], [2.696, 0.533, 24.369], [10.616, 2.299, 20.08], [9.101, 5.787, 23.928], [4.927, 2.591, 20.116], [1.124, 4.045, 20.696], [10.395, 4.035, 24.296], [0.925, 5.709, 18.678], [10.392, 0.538, 24.296], [5.14, 4.037, 24.322], [6.378, 7.305, 20.631], [5.097, 2.29, 22.365], [5.044, 9.282, 19.552], [10.282, 8.771, 17.258], [3.161, 9.193, 20.469], [3.487, 7.362, 20.82], [2.379, 2.282, 22.55], [2.466, 1.888, 17.018], [1.264, 7.534, 22.826], [9.1, 9.288, 23.928], [6.983, 7.791, 18.683], [7.623, 5.789, 22.549], [9.218, 3.739, 19.942], [6.305, 4.196, 20.668], [7.954, 7.538, 24.363], [6.509, 4.039, 22.847], [10.35, 9.288, 22.341], [1.896, 8.952, 18.977], [1.282, 0.366, 20.69], [8.479, 6.138, 19.296], [6.053, 10.054, 15.537], [4.354, 3.185, 15.356], [5.23, 10.41, 20.231], [1.643, 7.756, 15.597], [7.364, 1.357, 16.388], [6.657, 2.363, 18.984], [8.194, 3.653, 17.034], [9.576, 2.14, 15.543], [9.109, 8.469, 16.32], [4.025, 2.423, 14.193], [0.452, 5.812, 14.518], [7.14, 10.322, 16.363], [4.942, 6.244, 17.643], [9.704, 7.872, 14.992], [8.414, 9.748, 15.822], [3.779, 4.611, 15.743], [3.785, 5.922, 18.467], [9.236, 1.607, 17.986], [6.092, 5.651, 18.465], [6.975, 9.876, 17.735], [5.275, 7.587, 17.554], [2.637, 4.306, 16.695], [8.593, 2.221, 16.71], [0.655, 7.375, 14.488]]}, "run_times": ["melt and quench of 2 cells with the learned potential PET-MAD, 64 runs (168 atoms): 2,124 to 6,098 s each on 4 vCPUs (AMD EPYC, Intel Xeon).", "r²SCAN relaxation, 128 runs (168 atoms): 118 to 1,279 s each on 16 vCPUs (AMD EPYC, Intel Xeon).", "HSE06 single point, 4 runs (168 atoms): 417 to 1,063 s each on 16 vCPUs (AMD EPYC, Intel Xeon)."]}